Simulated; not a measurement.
{"formula": "BiMgSc2O6", "space_group": "R3", "property": "a calculation that gave no result", "of": {"calculation": "a fit to the energies of spin orders", "settings": {"transition": "Néel"}}, "method": {"name": "a fit to the energies of spin orders, for the crystal as relaxed in r²SCAN", "program": "The DFT code for the ground state"}, "notes": ["The remaining notes are on the crystal's structure and ground state.", "r²SCAN can choose the wrong magnetic order, or give one to a crystal that really has none."], "caution": "The crystal's structure or ground state is in some doubt; see the notes after the results.", "structure": {"cell": {"a": 5.435, "c": 14.383}, "sites": [["Bi", "3a", 0, 0, 0], ["Mg", "3a", 0, 0, 0.4944], ["Sc", "3a", 0, 0, 0.2809], ["Sc", "3a", 0, 0, 0.7875], ["O", "9b", 0.008, 0.7019, 0.8868], ["O", "9b", 0.0313, 0.395, 0.055]], "relaxed_in": "r²SCAN", "starting_structure": "a calculated one from the Alexandria database"}, "ground_state": {"method": "r²SCAN", "program": "dft", "energy_above_hull_meV_per_atom": 98, "magnetic_order": "antiferromagnetic"}, "notes_on_the_results": {"notes": ["The calculation in r²SCAN gave no ordering temperature. The couplings were to be fitted to the energies of collinear orders. 13 runs were made, in cells of up to 20 atoms, of which 8 are left out, for moments that changed their sizes or directions. The k-meshes have 81 to 162 points. That leaves too few to fix the couplings, so there are no values. Spins that turn over or change size with their order don't follow a Heisenberg model.", "The remaining notes are on the crystal's structure and ground state.", "Where a spin is spread over several atoms, as here, the gap in r²SCAN was typically about half of HSE06's in our tests.", "By the formula's charges, its Bi has a partly filled s shell, so in the real crystal those ions may split into two valences, and have no moments. In our tests the lowest forms of BaBiO₃, SrBiO₃ and BiO₂ had two Bi sites and no moments."]}, "run_times": {"this_calculation": ["r²SCAN single point, 11 runs (spin-polarised): from 8 s (20 atoms, 81 k-points) to 39 s (20 atoms, 90 k-points) on 16 vCPUs, summing to 4.0 min.", "r²SCAN single point, 2 runs (10 atoms, 162 k-points, spin-polarised): 24 to 25 s each on 4 vCPUs (Intel Xeon).", "Together these used 67 vCPU-minutes."]}}